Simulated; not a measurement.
{"material": "GaN with B on 8.33% of the cation sites, as a (0001) film at +3% biaxial strain", "series": ["GaN with 4 X on cation sites, in a cell of 48 formula units, as a film at +3% strain: the element X changes", "Wurtzites with 4 B on cation sites, in a cell of 48 formula units, as a film at +3% strain: the host changes", "GaN with n B on cation sites, in a cell of 48 formula units, as a film at +3% strain: the number n changes", "GaN with 4 B on cation sites, in a cell of 48 formula units, as a film: the strain changes"], "method": "Plane-wave PAW DFT in our DFT code, with static nuclei, in a neutral periodic cell of 48 formula units, Ga44B4N48. Structures were searched with the learned potential PET-MAD, which also proposed the steps, and relaxed on r²SCAN+rVV10's forces at the k-point (¼, ¼, ¼). Values in r²SCAN, PBEsol and LDA are each relaxed again in that functional, on its own lattice, and HSE06's are single points on the r²SCAN+rVV10 structures. Energies, gaps and charges are taken on four k-points that include Γ, after a search for lower electronic states, which also tries spin in the main method, and in the others if the gap is narrow. A gap is between the last filled and the first empty level there, a defect's included. The smooth cutoff is centred at 570 eV, or 510 eV in HSE06. The film is a bulk cell with no surfaces, whose plane is held at this strain from the same composition's stress-free wurtzite phase (positive is tensile). Its height is free. The cations are in one fixed quasi-random arrangement. Coordinations are Hoppe's effective ones, with their weighted bond lengths. The layered structure is the wurtzite's own cell, relaxed with each column's mean buckling held at zero, so it needn't be a minimum. Two cells' levels are lined up by the mean electrostatic potential at their N atoms. There is no vibrational, surface or interface energy.", "known_errors": ["The checks against measurements give mean differences, for r²SCAN+rVV10 unless another method is named. Our marks were set beforehand. A value's is in brackets, and changes between compositions or stresses have to be within 50% of their size, with 80% going the right way.", "The lattice constant a, against AlScN and GaScN films: 0.8% off on 13 values (mark 1%); the changes are 31% off; 9 of 9 go the right way. This met our marks.", "The ratio c/a, against AlScN, AlBN, GaScN and ZnMgO films: 0.9% off on 20 values (mark 1.5%); the changes are 33% off; 12 of 12 go the right way. This met our marks.", "The HSE06 gap, against AlScN, AlBN, AlYN and ZnMgO films: 12% off on 13 values (mark 10%); the changes are 39% off; 7 of 8 go the right way. This missed our marks.", "The dopant's share past which rock salt is lower than wurtzite, against where it first appears in films: 33% off on 4 values (mark 25%). This missed our marks. It's 49% against 35 to 40% in AlScN, 37% against 58% in ZnMgO, and 19% against 30% in AlCrN.", "Other dopants weren't checked, nor the effects of vacancies or strain.", "VASP's r²SCAN+rVV10 differs by 1% on 7 energies (of 339 meV per formula unit on average).", "In undoped crystals, on 33 energies (of 350 meV per formula unit on average), the differences from the RPA are 3% for r²SCAN+rVV10, 5% for r²SCAN, 9% for PBEsol, 6% for LDA and 4% for HSE06.", "A doped cell's stress-free phases are searched twice, the second time harder. So a lower form may remain.", "Another quasi-random arrangement of the dopants changed 36 energies between phases by 5% on average, and 27 meV per formula unit at most."], "energy_over_the_wurtzite_phase_meV_per_formula_unit": {"layered hexagonal (held flat)": {"r²SCAN+rVV10": 384.5, "r²SCAN": 381.5, "PBEsol": 372.5, "LDA": 392.3, "HSE06": 386.3, "methods_agree_on_the_sign": "yes"}}, "lowest_of_these": {"r²SCAN+rVV10": "wurtzite", "r²SCAN": "wurtzite", "PBEsol": "wurtzite", "LDA": "wurtzite", "HSE06": "wurtzite"}, "changes": {"from": "GaN with B on 8.33% of the cation sites, as a (0001) film at 0% biaxial strain", "the layered hexagonal (held flat) phase's energy over the wurtzite phase's, in meV per formula unit": {"r²SCAN+rVV10": -100.2, "r²SCAN": -88.6, "PBEsol": -96.2, "LDA": -105.2, "HSE06": -89.9, "methods_agree_on_the_sign": "yes"}, "the wurtzite phase's gap, in eV": {"r²SCAN+rVV10": -0.36, "r²SCAN": -0.36, "PBEsol": -0.33, "LDA": -0.33, "HSE06": -0.38, "methods_agree_on_the_sign": "yes"}, "the wurtzite phase's last filled and first empty levels, in eV": {"HSE06": [0.09, -0.29]}}, "phases": {"wurtzite": {"search": "PET-MAD relaxed 17 starts, of which 17 kept this phase, and r²SCAN+rVV10 refined 1.", "r²SCAN+rVV10": {"a_A": 3.219, "c_A": 5.019, "c_over_a": 1.559, "mean_u": 0.3832, "least_and_most_buckling_of_a_column_A": [0.53, 0.74], "volume_per_cation_site_A3": 22.52, "by_element": {"Ga": {"coordination": 4.0, "bond_A": 1.968, "bader_charge_e": 1.65}, "B": {"coordination": 3.9, "bond_A": 1.674, "bader_charge_e": 2.17}, "N": {"coordination": 3.7, "bond_A": 1.917, "bader_charge_e": -1.69}}, "mean_stress_in_the_plane_GPa": 12.5}, "r²SCAN": {"a_A": 3.226, "c_A": 5.031}, "PBEsol": {"a_A": 3.224, "c_A": 5.028}, "LDA": {"a_A": 3.194, "c_A": 4.985}, "gap_eV": {"r²SCAN+rVV10": 2.22, "r²SCAN": 2.22, "PBEsol": 1.77, "LDA": 2.01, "HSE06": 3.11}}, "layered hexagonal (held flat)": {"r²SCAN+rVV10": {"a_A": 3.219, "c_A": 4.907, "c_over_a": 1.524, "mean_u": 0.5, "least_and_most_buckling_of_a_column_A": [0.0, 0.0], "volume_per_cation_site_A3": 22.01, "by_element": {"Ga": {"coordination": 3.5, "bond_A": 1.92, "bader_charge_e": 1.69}, "B": {"coordination": 3.0, "bond_A": 1.513, "bader_charge_e": 2.26}, "N": {"coordination": 2.8, "bond_A": 1.815, "bader_charge_e": -1.74}}, "mean_stress_in_the_plane_GPa": 1.3}, "r²SCAN": {"a_A": 3.226, "c_A": 4.952}, "PBEsol": {"a_A": 3.224, "c_A": 4.921}, "LDA": {"a_A": 3.194, "c_A": 4.869}, "gap_eV": {"r²SCAN+rVV10": 2.3, "r²SCAN": 2.26, "PBEsol": 1.83, "LDA": 2.1, "HSE06": 3.15}, "last_filled_and_first_empty_levels'_shifts_from_the_wurtzite_phase_eV": {"HSE06": [0.02, 0.07]}}}, "r²SCAN+rVV10_structure_of_the_wurtzite_phase": {"cell_A": [[9.656, 0.0, 0.0], [0.0, 11.15, 0.0], [0.0, 0.0, 10.039]], "fractional_positions": {"Ga": "0.0009 0.9976 0.0007; 0.1686 0.2500 0.0003; 0.9989 0.1670 0.2497; 0.1740 0.4178 0.2561; 0.0064 0.0009 0.5001; 0.1743 0.2470 0.4997; 0.9998 0.1659 0.7513; 0.1743 0.4160 0.7425; 0.0016 0.4994 0.0001; 0.1696 0.7503 0.9999; 0.9959 0.6664 0.2499; 0.1732 0.9178 0.2569; 0.0080 0.5024 0.5011; 0.1757 0.7466 0.5006; 0.9986 0.6673 0.7510; 0.1712 0.9167 0.7429; 0.3345 0.9996 0.9977; 0.4983 0.2553 0.9929; 0.3374 0.1624 0.2548; 0.4969 0.4250 0.2533; 0.4930 0.2549 0.5048; 0.3362 0.1701 0.7440; 0.3351 0.4989 0.9900; 0.5025 0.7482 0.0054; 0.3389 0.6586 0.2553; 0.4993 0.9141 0.2561; 0.4952 0.7468 0.4932; 0.3392 0.6589 0.7432; 0.4975 0.9162 0.7431; 0.6641 0.0003 0.9998; 0.8326 0.2517 0.0012; 0.6643 0.1705 0.2499; 0.8296 0.4253 0.2515; 0.6583 0.0040 0.5006; 0.8333 0.2529 0.5001; 0.6640 0.1739 0.7504; 0.8264 0.4174 0.7497; 0.6613 0.5036 0.9993; 0.8272 0.7470 0.0059; 0.8273 0.9123 0.2514; 0.6540 0.5018 0.4988; 0.8297 0.7489 0.4940; 0.6604 0.6613 0.7481; 0.8301 0.9149 0.7493", "B": "0.3356 0.9990 0.5052; 0.5015 0.4162 0.7458; 0.3416 0.4938 0.5071; 0.6638 0.6670 0.2553", "N": "0.9997 0.9954 0.1957; 0.1701 0.2491 0.1959; 0.0017 0.1695 0.4423; 0.1939 0.4242 0.4532; 0.9992 0.9979 0.6926; 0.1662 0.2484 0.6912; 0.9997 0.1663 0.9451; 0.1671 0.4161 0.9366; 0.0037 0.4987 0.1950; 0.1708 0.7498 0.1962; 0.0029 0.6704 0.4420; 0.1928 0.9251 0.4521; 0.9994 0.4997 0.6933; 0.1696 0.7463 0.6927; 0.9986 0.6683 0.9460; 0.1685 0.9169 0.9373; 0.3369 0.9979 0.1885; 0.4993 0.2575 0.1899; 0.3366 0.1435 0.4507; 0.4744 0.4254 0.4461; 0.3359 0.0029 0.6669; 0.5002 0.2747 0.6982; 0.3342 0.1656 0.9374; 0.4988 0.4191 0.9110; 0.3339 0.4990 0.1817; 0.5207 0.7391 0.2036; 0.3349 0.6392 0.4513; 0.4758 0.9251 0.4504; 0.3542 0.4886 0.6747; 0.5010 0.7493 0.6853; 0.3358 0.6666 0.9385; 0.4990 0.9143 0.9386; 0.6635 0.0014 0.1945; 0.8316 0.2551 0.1943; 0.6619 0.1729 0.4438; 0.8313 0.4218 0.4451; 0.6641 0.0047 0.6930; 0.8340 0.2509 0.6930; 0.6655 0.1680 0.9431; 0.8301 0.4193 0.9441; 0.6625 0.5230 0.1988; 0.8086 0.7377 0.2013; 0.6633 0.6674 0.4174; 0.8312 0.9192 0.4440; 0.6424 0.4888 0.6943; 0.8280 0.7456 0.6881; 0.6647 0.6669 0.9382; 0.8317 0.9145 0.9443"}}, "run_times": ["one phase's search with PET-MAD, and its r²SCAN+rVV10 relaxations in our DFT code (96 atoms): 140 s on 4 vCPUs (AMD EPYC).", "one phase's search with PET-MAD, and its r²SCAN+rVV10 relaxations in our DFT code (96 atoms): 143 s on 8 vCPUs (Intel Xeon).", "one phase's r²SCAN+rVV10 relaxations in our DFT code as a clamped film, with starts and steps from PET-MAD (96 atoms): 129 s on 8 vCPUs (AMD EPYC).", "one route's r²SCAN+rVV10 relaxations and elastic bands in our DFT code, with starts and steps from PET-MAD (96 atoms): 1,186 s on 8 vCPUs (Intel Xeon).", "r²SCAN+rVV10 single points in our DFT code, with a search for lower electronic states and Bader charges (96 atoms): 477 s on 8 vCPUs (Intel Xeon).", "the phases, bands and saddle relaxed again in r²SCAN, in our DFT code, with steps from PET-MAD (96 atoms): 584 s on 8 vCPUs (Intel Xeon).", "r²SCAN single points in our DFT code, with a search for lower electronic states (96 atoms): 115 s on 8 vCPUs (Intel Xeon).", "the phases, bands and saddle relaxed again in PBEsol, in our DFT code, with steps from PET-MAD (96 atoms): 339 s on 8 vCPUs (Intel Xeon).", "PBEsol single points in our DFT code, with a search for lower electronic states (96 atoms): 61 s on 8 vCPUs (Intel Xeon).", "the phases, bands and saddle relaxed again in LDA, in our DFT code, with steps from PET-MAD (96 atoms): 895 s on 8 vCPUs (Intel Xeon).", "LDA single points in our DFT code, with a search for lower electronic states (96 atoms): 86 s on 8 vCPUs (Intel Xeon).", "HSE06 single points in our DFT code, with a search for lower electronic states (96 atoms): 28 s on one H100."]}